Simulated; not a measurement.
{"formula": "Zr3NbPd12", "space_group": "P4/mmm", "property": "orbital make-up of the electronic states", "method": {"name": "r²SCAN, with Löwdin's projections of the states", "program": "our DFT code", "known_error": "In our tests on 61 crystals, our DFT code and VASP agreed within 0.05 eV on a centre and 1 point on a share nine times in ten, but another choice of orbitals often changes a share by 10 to 60% of itself, and typically moves a centre by 0.1 eV, or by 0.3 for an early metal's d and 0.7 for a metal's p."}, "notes": ["Our DFT code projects the states on free atoms' orbitals, made orthogonal by Löwdin's method, and our own script averages over energy, so counts and shares are approximate.", "A shell's centre is the mean energy of the middle 80% of its filled states, over all its element's atoms, and its marks are the means around their 10% and 90% points. Its count includes its share of the bonds, so a formally empty shell has one too.", "Energies are from the Fermi level, and states are counted down to −12 eV, or −17 for Zr 4d and Nb 4d. A shell may have gaps between its marks, so its centre is a mean and needn't be a level. Weight in a distant band can pull a mark far out, and the centre too.", "Densities of states are of both spins, and are converged to about 5%, except beside narrow peaks and in dips. Those at the Fermi level are averaged over about 0.1 eV, so beside a steep edge they take in its tail.", "The rest of the states lies in shells that aren't named, such as most elements' outer s, or in no orbital, as between the atoms. Most metals' empty p shells aren't projected on, so their neighbours' counts and shares take in part of that weight.", "The remaining notes are on the crystal's structure and ground state.", "r²SCAN can give a metal moments that are too large, or that the real one lacks, and can choose the wrong order."], "caution": "The crystal's structure or ground state is in some doubt; see the notes after the results.", "values": {"filled_shells": {"Zr 4d": {"electrons_per_atom": 2.8, "centre_eV": -4.01, "lower_mark_eV": -6.0, "upper_mark_eV": -1.4}, "Nb 4d": {"electrons_per_atom": 4.0, "centre_eV": -3.2, "lower_mark_eV": -5.9, "upper_mark_eV": -0.2}, "Pd 4d": {"electrons_per_atom": 9.2, "centre_eV": -4.08, "lower_mark_eV": -5.8, "upper_mark_eV": -2.2}}, "states_at_the_fermi_level_per_eV_per_atom": 0.39, "mean_states_per_eV_per_atom_in_ranges_from_the_fermi_level": {"−1.5 to 0 eV": 0.21, "−0.3 to 0 eV": 0.25, "0 to 0.3 eV": 0.58, "0 to 1.5 eV": 1.16}, "shares_at_the_fermi_level_percent": {"Nb 4d": 45, "Pd 4d": 24, "Zr 4d": 19, "the rest": 13}, "states_at_the_fermi_level_per_eV_per_atom_of_its_element": {"Zr 4d": 0.39, "Nb 4d": 2.79, "Pd 4d": 0.12}}, "structure": {"cell": {"a": 3.987, "c": 15.949}, "sites": [["Zr", "1a", 0, 0, 0], ["Zr", "2g", 0, 0, 0.2518], ["Nb", "1b", 0, 0, 0.5], ["Pd", "1c", 0.5, 0.5, 0], ["Pd", "1d", 0.5, 0.5, 0.5], ["Pd", "2h", 0.5, 0.5, 0.2509], ["Pd", "4i", 0, 0.5, 0.1254], ["Pd", "4i", 0, 0.5, 0.3763]], "relaxed_in": "r²SCAN", "starting_structure": "a calculated one from the Alexandria database"}, "ground_state": {"method": "r²SCAN", "program": "our DFT code", "energy_above_hull_meV_per_atom": 62, "magnetic_order": "ferromagnetic", "kind_of_order_is_decided_in_this_method": false}, "notes_on_the_results": {"notes": ["Within 1.5 eV of the Fermi level the density of states, per eV and atom and averaged over about 0.1 eV, is highest (2.20) at +0.65 eV. It stays above half of that from +0.33 to +1.08 eV. Within 1.5 eV of the Fermi level it is lowest (0.085) at −0.75 eV.", "The remaining notes are on the crystal's structure and ground state.", "The magnetic order is undecided, since the lowest states are too close to rank with confidence."]}, "run_times": {"this_property": ["Our DFT code, r²SCAN single point with density of states (16 atoms, 243 k-points, 1,445-point k-mesh for the density of states, spin-polarised): 2.8 min on 16 vCPUs (Intel Xeon)."]}}